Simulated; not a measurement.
{"series": "Permittivity and gap: perovskite ATiO₃ with 1 K for A and 1 Nb for Ti in 8 formula units, with its cations in a quasi-random order, stress-free", "what_changes": "A", "about": "These values are gathered from the members' own records, and the series may have further members that aren't given here. A pair of members is compared in the methods that have both. The methods disagree on it if two put it in opposite orders, each by more than any stated margin, and it's otherwise too close to tell if one is within that margin. Signs are counted likewise. A percentage is null where the mean size is within the margin. Agreement between methods doesn't show that they're right.", "quantities": [{"quantity": "1000 over the mean static permittivity", "methods_and_checks": [{"for": ["Ba"], "about": "DFT in VASP at 0 K, in small ordered cells, from structures that the learned potential PET-MAD proposed. Each functional has its own relaxations. A ferroelectric cell's permittivity is that of one frozen domain. So a dopant or strain that makes it more polar can lower it here, and yet raise it at room temperature, by bringing the Curie point nearer. No such permittivity has a check against measurements. Of the checks against measurements that bear on such cells, r²SCAN+rVV10 passed 2 and missed 3, as the members' records say. It missed the check of changes with doping and alloying. A doped cell is one arrangement in one shape of cell, either of which can decide the sign of a change."}, {"for": ["Ca"], "about": "DFT in VASP at 0 K, in small ordered cells, from structures that the learned potential PET-MAD proposed. Each functional has its own relaxations. A ferroelectric cell's permittivity is that of one frozen domain. So a dopant or strain that makes it more polar can lower it here, and yet raise it at room temperature, by bringing the Curie point nearer. No such permittivity has a check against measurements. Of the checks against measurements that bear on such cells, r²SCAN+rVV10 passed 2 and missed 3, as the members' records say. It missed the check of changes with doping and alloying. A doped cell is one arrangement in one shape of cell, either of which can decide the sign of a change. Undoped CaTiO₃'s permittivity in r²SCAN+rVV10 is about 290 to 590 along its axes, against a measured 170 at room temperature (quoted by Železný and others)."}], "members": [{"member": "Ba", "note": "By formal charges, its ions' shifts give a polarisation in µC/cm² of 21.8 in r²SCAN+rVV10, 21.4 in PBEsol and 17 in the LDA. Its own record lists a doubt.", "r²SCAN+rVV10": 16.5, "PBEsol": 15.6, "LDA": 12.9}, {"member": "Ca", "note": "By formal charges, its ions' shifts give a polarisation in µC/cm² of 12.9 in r²SCAN+rVV10, 14 in PBEsol and 9.1 in the LDA. Its own record lists a doubt.", "r²SCAN+rVV10": 5.6, "PBEsol": 5.8, "LDA": 3.9}], "agreement": {"margin": 0.4, "all methods": {"on_each_member's_sign": {"agree": 2, "disagree": 0}, "on_each_pair's_order": {"agree": 1, "disagree": 0}}, "PBEsol against r²SCAN+rVV10": {"on_each_member's_sign": {"agree": 2, "disagree": 0}, "on_each_pair's_order": {"agree": 1, "disagree": 0}, "mean_difference": -0.35, "mean_absolute_difference_as_percent_of_the_mean_size": 5.0, "mean_absolute_difference_in_changes_between_members_as_percent_of_their_mean_size": 10.1}, "LDA against r²SCAN+rVV10": {"on_each_member's_sign": {"agree": 2, "disagree": 0}, "on_each_pair's_order": {"agree": 1, "disagree": 0}, "mean_difference": -2.65, "mean_absolute_difference_as_percent_of_the_mean_size": 24.0, "mean_absolute_difference_in_changes_between_members_as_percent_of_their_mean_size": 17.4}}}, {"quantity": "the permittivity between fields of ±1 MV/cm along the most polarisable axis", "methods_and_checks": ["DFT in VASP at 0 K, in small ordered cells, from structures that the learned potential PET-MAD proposed. Each functional has its own relaxations. Of the checks against measurements that bear on such cells, r²SCAN+rVV10 passed none and missed 1, as the members' records say. A doped cell is one arrangement in one shape of cell, either of which can decide the sign of a change."], "members": [{"member": "Ba", "note": "The field switches it in the LDA. Its own record lists a doubt.", "r²SCAN+rVV10": 71.1, "PBEsol": 74.0, "LDA": 246.0}, {"member": "Ca", "note": "Its own record lists a doubt.", "r²SCAN+rVV10": 174.0, "PBEsol": 184.0, "LDA": 144.0}], "agreement": {"margin": 4.3, "all methods": {"on_each_member's_sign": {"agree": 2, "disagree": 0}, "on_each_pair's_order": {"agree": 0, "disagree": 1}}, "PBEsol against r²SCAN+rVV10": {"on_each_member's_sign": {"agree": 2, "disagree": 0}, "on_each_pair's_order": {"agree": 1, "disagree": 0}, "mean_difference": 6.45, "mean_absolute_difference_as_percent_of_the_mean_size": 5.3, "mean_absolute_difference_in_changes_between_members_as_percent_of_their_mean_size": 6.9}, "LDA against r²SCAN+rVV10": {"on_each_member's_sign": {"agree": 2, "disagree": 0}, "on_each_pair's_order": {"agree": 0, "disagree": 1}, "mean_difference": 72.5, "mean_absolute_difference_as_percent_of_the_mean_size": 83.6, "mean_absolute_difference_in_changes_between_members_as_percent_of_their_mean_size": 199.1}}}, {"quantity": "the gap, in eV", "methods_and_checks": ["DFT in VASP at 0 K, in small ordered cells, from structures that the learned potential PET-MAD proposed. Each functional has its own relaxations, but for the hybrids and any G₀W₀, which are on the r²SCAN+rVV10 structures. Of the checks against measurements that bear on such cells, HSE06 passed 1 and missed none, as the members' records say. A doped cell is one arrangement in one shape of cell, either of which can decide the sign of a change."], "members": [{"member": "Ba", "note": "Its own record lists a doubt.", "r²SCAN+rVV10": 2.52, "PBEsol": 2.11, "LDA": 1.98, "HSE06": 3.59, "dielectric-dependent hybrid": 3.63}, {"member": "Ca", "note": "Its own record lists a doubt.", "r²SCAN+rVV10": 2.7, "PBEsol": 2.35, "LDA": 2.3, "HSE06": 3.84, "dielectric-dependent hybrid": 3.79}], "agreement": {"margin": 0.02, "all methods": {"on_each_member's_sign": {"agree": 2, "disagree": 0}, "on_each_pair's_order": {"agree": 1, "disagree": 0}}, "PBEsol against r²SCAN+rVV10": {"on_each_member's_sign": {"agree": 2, "disagree": 0}, "on_each_pair's_order": {"agree": 1, "disagree": 0}, "mean_difference": -0.38, "mean_absolute_difference_as_percent_of_the_mean_size": 14.6, "mean_absolute_difference_in_changes_between_members_as_percent_of_their_mean_size": 33.3}, "LDA against r²SCAN+rVV10": {"on_each_member's_sign": {"agree": 2, "disagree": 0}, "on_each_pair's_order": {"agree": 1, "disagree": 0}, "mean_difference": -0.47, "mean_absolute_difference_as_percent_of_the_mean_size": 18.0, "mean_absolute_difference_in_changes_between_members_as_percent_of_their_mean_size": 77.8}, "HSE06 against r²SCAN+rVV10": {"on_each_member's_sign": {"agree": 2, "disagree": 0}, "on_each_pair's_order": {"agree": 1, "disagree": 0}, "mean_difference": 1.1, "mean_absolute_difference_as_percent_of_the_mean_size": 42.3, "mean_absolute_difference_in_changes_between_members_as_percent_of_their_mean_size": 38.9}, "dielectric-dependent hybrid against r²SCAN+rVV10": {"on_each_member's_sign": {"agree": 2, "disagree": 0}, "on_each_pair's_order": {"agree": 1, "disagree": 0}, "mean_difference": 1.1, "mean_absolute_difference_as_percent_of_the_mean_size": 42.1, "mean_absolute_difference_in_changes_between_members_as_percent_of_their_mean_size": 11.1}}}]}